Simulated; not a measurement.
{"formula": "YAuSnTe3", "space_group": "Pnma", "property": "orbital make-up of the electronic states", "method": {"name": "r²SCAN+rVV10, with Löwdin's projections of the states", "program": "our DFT code", "known_error": "In our tests on 61 crystals, our DFT code and VASP agreed within 0.05 eV on a centre and 1 point on a share nine times in ten, but another choice of orbitals often changes a share by 10 to 60% of itself, and typically moves a centre by 0.1 eV, or by 0.3 for an early metal's d and 0.7 for a metal's p."}, "notes": ["Our DFT code projects the states on free atoms' orbitals, made orthogonal by Löwdin's method, and our own script averages over energy, so counts and shares are approximate.", "A shell's centre is the mean energy of the middle 80% of its filled states, over all its element's atoms, and its marks are the means around their 10% and 90% points. Its count includes its share of the bonds, so a formally empty shell has one too.", "Energies are from the valence-band top, and states are counted down to −12 eV, or −17 for Y 4d, Sn 5s, Sn 5p, Te 5s and Te 5p. A shell may have gaps between its marks, so its centre is a mean and needn't be a level. Weight in a distant band can pull a mark far out, and the centre too.", "The shares of the highest filled and the lowest empty state are means over any states that are degenerate with them. Those within 0.3 eV can differ, since a flatter band nearby can outweigh that state.", "The rest of the states lies in shells that aren't named, such as most elements' outer s, or in no orbital, as between the atoms. Most metals' empty p shells aren't projected on, so their neighbours' counts and shares take in part of that weight.", "The d shell of Y is wide enough to take in part of the neighbours' states, so its weight in the filled states can be too high.", "These states are calculated without spin–orbit coupling, which would split Au 5d, Sn 5p and Te 5p.", "The remaining notes are on the crystal's structure and ground state.", "Without spin–orbit coupling, a narrow gap in r²SCAN+rVV10 of a compound of Sb, Te, Hg or Tl can be too wide as well as too narrow.", "With spin–orbit coupling a gap in r²SCAN+rVV10 is usually too narrow, so it needn't be nearer the real one than the gap without."], "caution": "The crystal's structure or ground state is in some doubt; see the notes after the results.", "structure": {"cell": {"a": 11.193, "b": 4.333, "c": 14.592}, "sites": [["Y", "4c", 0.0304, 0.25, 0.2367], ["Au", "4c", 0.2619, 0.25, 0.7311], ["Sn", "4c", 0.309, 0.25, -0.0014], ["Te", "4c", 0.0439, 0.25, 0.6115], ["Te", "4c", 0.2742, 0.25, 0.3469], ["Te", "4c", 0.4211, 0.25, 0.5952]], "relaxed_in": "r²SCAN+rVV10", "starting_structure": "a calculated one from the Open Quantum Materials Database"}, "values": {"filled_shells": {"Y 4d": {"electrons_per_atom": 2.0, "centre_eV": null, "lower_mark_eV": null, "upper_mark_eV": -1.0}, "Au 5d": {"electrons_per_atom": 9.7, "centre_eV": -4.42, "lower_mark_eV": -5.2, "upper_mark_eV": -2.3}, "Sn 5s": {"electrons_per_atom": 1.9, "centre_eV": -6.38, "lower_mark_eV": -8.9, "upper_mark_eV": -1.6}, "Sn 5p": {"electrons_per_atom": 1.8, "centre_eV": null, "lower_mark_eV": null, "upper_mark_eV": -1.4}, "Te 5s": {"electrons_per_atom": 1.8, "centre_eV": -11.34, "lower_mark_eV": -12.1, "upper_mark_eV": -7.7}, "Te 5p": {"electrons_per_atom": 4.5, "centre_eV": -2.74, "lower_mark_eV": -5.5, "upper_mark_eV": -0.9}}, "shares_within_0.3_eV_of_the_valence_band_top_percent": {"Te 5p": 66, "Au 5d": 12, "Y 4d": 7, "Sn 5s": 6, "Sn 5p": 5, "Te 5s": 1, "the rest": 3}, "shares_within_0.3_eV_of_the_conduction_band_bottom_percent": {"Sn 5p": 43, "Y 4d": 23, "Te 5p": 15, "Au 5d": 2, "Te 5s": 2, "the rest": 15}, "shares_of_the_highest_filled_state_percent": {"Te 5p": 79, "Au 5d": 16, "Y 4d": 3, "the rest": 2}, "shares_of_the_lowest_empty_state_percent": {"Sn 5p": 38, "Te 5p": 21, "Y 4d": 20, "Au 5d": 4, "the rest": 17}}, "ground_state": {"method": "r²SCAN+rVV10", "program": "our DFT code", "energy_above_hull_meV_per_atom": 61, "magnetic_order": "none"}, "notes_on_the_results": {"notes": ["Part of Y 4d lies far down, among the s bands, which pull its lower mark down to −9.2 eV, and can pull its centre too, which comes out at −2.98 eV, so neither is given as a value.", "Part of Sn 5p lies far down, among the s bands, which pull its lower mark down to −10.5 eV, and can pull its centre too, which comes out at −3.95 eV, so neither is given as a value.", "The remaining notes are on the crystal's structure and ground state.", "The crystal's relaxation moved far from the starting structure.", "The ground state's band edges weren't searched for again with spin–orbit coupling, so its gap with that may be too wide."]}, "run_times": {"this_property": ["Our DFT code, r²SCAN+rVV10 single point with density of states (24 atoms, 63 k-points, 260-point k-mesh for the density of states): 98 s on 16 vCPUs (AMD EPYC)."]}}